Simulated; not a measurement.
{"material": "amorphous Y₀.₈Ba₀.₂O₁.₄ on 4H-SiC", "family": "amorphous insulators on GaN and silicon carbide", "design": {"channel": "4H-SiC", "host": "Y", "guest": "Ba", "share": 0.2, "nitrogen": 0}, "what": "one periodic stack of amorphous Y₀.₈Ba₀.₂O₁.₄ and 4H-SiC(0001), with two interfaces", "formula": "Ba7Y28C120H24O61Si120", "method": "Quenched from the melt with the learned potential PET-MAD, and partly relaxed in r²SCAN with the channel's inner planes held. The barriers use this stack's line-up, HSE06 edges for the channel, and dielectric-dependent PBE0 edges for the vibrating glass. The channel is two mirrored halves, whose backs are capped with hydrogen and face each other across a gap.", "check_against_measurements": {"summary": "Barriers for holes were compared with 18 photoemission values from three groups, mostly of simple oxides on GaN. A change of insulator within one group's values was 0.63 eV off, against 1.03 eV for predicting no change, but among the metal oxides alone it was hardly better than predicting no change. Barriers for electrons failed the same check (1.6 eV off, no better than no change), and oxynitrides, the interface's own dipole and the other properties are unchecked.", "properties": {"barrier for holes": {"bar": "missed, with an error in a change of 0.63 eV, where 0.5 was allowed and predicting no change gives 1.03", "least_change_taken_as_resolved": "0.65 eV"}}, "failed": {"barrier for electrons": "an error in a change of 1.63 eV, against a bar of 0.50 and 1.60 for predicting no change"}}, "known_limit": "Against 12 measured cases on GaN and SiC, ten of this method's conduction edges were within about 0.8 eV, as often high as low. MgO's was about 3 eV too low, and that of an oxide of Al and Ti 1.5 eV too high. So a change in the barrier for electrons between insulators was no better than predicting none.", "caveats": ["By our own rule, a cell is partly crystallised if its cations' strongest Bragg peak is over half a perfect crystal's. Glassy ones have 0.15 to 0.4 of it, and some lie between.", "The hybrid's gaps of these glasses can miss those of real films by about 2 eV either way. Silica's is 9.9 eV against a measured 8.9 (Afanas'ev and Stesmans, 2000), and MgO's barriers on GaN are 2.3 eV for holes and 0.1 for electrons, against a measured 1.2 and 2.8 (Supardan and colleagues, 2019)."], "quench_ps": 13.8, "partly_crystallised": false, "strongest_bragg_peak_of_the_cations": 0.272, "barriers_ev": {"electrons": -0.096, "holes": 2.259}, "r2scan_gap_at_one_k_point_ev": 1.269, "largest_force_left_ev_angstrom": 0.589, "structure_from_learned_potential": {"lattice_angstrom": [[9.228, 5.328, 0.0], [-9.228, 5.328, 0.0], [0.0, 0.0, 46.094]], "sites_fractional": [["Si", 0.9962, 0.501, 0.595], ["Si", 0.1671, 0.8344, 0.5945], ["Si", 0.0017, 0.0047, 0.5957], ["Si", 0.1655, 0.3346, 0.5938], ["Si", 0.3313, 0.6656, 0.5962], ["Si", 0.3337, 0.1709, 0.5946], ["Si", 0.5062, 0.5035, 0.5959], ["Si", 0.665, 0.8335, 0.5951], ["Si", 0.4975, 0.9988, 0.5953], ["Si", 0.666, 0.3327, 0.5946], ["Si", 0.8376, 0.6718, 0.5935], ["Si", 0.8339, 0.1703, 0.5955], ["C", 0.1664, 0.6668, 0.5815], ["C", 0.3332, 0.0023, 0.5813], ["C", 0.1664, 0.1682, 0.5809], ["C", 0.3365, 0.5019, 0.5822], ["C", 0.4973, 0.8323, 0.5816], ["C", 0.5012, 0.3358, 0.5812], ["C", 0.6687, 0.6692, 0.581], ["C", 0.8337, 0.0018, 0.582], ["C", 0.6652, 0.166, 0.5815], ["C", 0.8311, 0.5009, 0.5808], ["C", 0.0028, 0.8387, 0.5809], ["C", 0.9993, 0.3357, 0.5808], ["Si", 0.1669, 0.6665, 0.5403], ["Si", 0.3334, 0.0004, 0.5402], ["Si", 0.1662, 0.1665, 0.54], ["Si", 0.3342, 0.5007, 0.5405], ["Si", 0.4992, 0.833, 0.5404], ["Si", 0.5003, 0.334, 0.5401], ["Si", 0.6667, 0.6669, 0.54], ["Si", 0.8335, 0.0003, 0.5405], ["Si", 0.6663, 0.1663, 0.5403], ["Si", 0.8327, 0.4998, 0.5399], ["Si", 0.0006, 0.8347, 0.5399], ["Si", 0.9996, 0.3336, 0.5401], ["C", 0.1667, 0.5, 0.5264], ["C", 0.3333, 0.8333, 0.5264], ["C", 0.1667, 1.0, 0.5264], ["C", 0.3333, 0.3333, 0.5264], ["C", 0.5, 0.6667, 0.5264], ["C", 0.5, 0.1667, 0.5264], ["C", 0.6667, 0.5, 0.5264], ["C", 0.8333, 0.8333, 0.5264], ["C", 0.6667, 1.0, 0.5264], ["C", 0.8333, 0.3333, 0.5264], ["C", 0.0, 0.6667, 0.5264], ["C", 0.0, 0.1667, 0.5264], ["Si", 0.1667, 0.5, 0.4853], ["Si", 0.3333, 0.8333, 0.4853], ["Si", 0.1667, 1.0, 0.4853], ["Si", 0.3333, 0.3333, 0.4853], ["Si", 0.5, 0.6667, 0.4853], ["Si", 0.5, 0.1667, 0.4853], ["Si", 0.6667, 0.5, 0.4853], ["Si", 0.8333, 0.8333, 0.4853], ["Si", 0.6667, 1.0, 0.4853], ["Si", 0.8333, 0.3333, 0.4853], ["Si", 0.0, 0.6667, 0.4853], ["Si", 0.0, 0.1667, 0.4853], ["C", 0.1667, 0.6667, 0.4716], ["C", 0.3333, 0.0, 0.4716], ["C", 0.1667, 0.1667, 0.4716], ["C", 0.3333, 0.5, 0.4716], ["C", 0.5, 0.8333, 0.4716], ["C", 0.5, 0.3333, 0.4716], ["C", 0.6667, 0.6667, 0.4716], ["C", 0.8333, 0.0, 0.4716], ["C", 0.6667, 0.1667, 0.4716], ["C", 0.8333, 0.5, 0.4716], ["C", 0.0, 0.8333, 0.4716], ["C", 0.0, 0.3333, 0.4716], ["Si", 0.1667, 0.6667, 0.4306], ["Si", 0.3333, 0.0, 0.4306], ["Si", 0.1667, 0.1667, 0.4306], ["Si", 0.3333, 0.5, 0.4306], ["Si", 0.5, 0.8333, 0.4306], ["Si", 0.5, 0.3333, 0.4306], ["Si", 0.6667, 0.6667, 0.4306], ["Si", 0.8333, 0.0, 0.4306], ["Si", 0.6667, 0.1667, 0.4306], ["Si", 0.8333, 0.5, 0.4306], ["Si", 0.0, 0.8333, 0.4306], ["Si", 0.0, 0.3333, 0.4306], ["C", 1.0, 0.5, 0.4171], ["C", 0.1667, 0.8333, 0.4171], ["C", 0.0, 0.0, 0.4171], ["C", 0.1667, 0.3333, 0.4171], ["C", 0.3333, 0.6667, 0.4171], ["C", 0.3333, 0.1667, 0.4171], ["C", 0.5, 0.5, 0.4171], ["C", 0.6667, 0.8333, 0.4171], ["C", 0.5, 1.0, 0.4171], ["C", 0.6667, 0.3333, 0.4171], ["C", 0.8333, 0.6667, 0.4171], ["C", 0.8333, 0.1667, 0.4171], ["Si", 1.0, 0.5, 0.376], ["Si", 0.1667, 0.8333, 0.376], ["Si", 0.0, 0.0, 0.376], ["Si", 0.1667, 0.3333, 0.376], ["Si", 0.3333, 0.6667, 0.376], ["Si", 0.3333, 0.1667, 0.376], ["Si", 0.5, 0.5, 0.376], ["Si", 0.6667, 0.8333, 0.376], ["Si", 0.5, 1.0, 0.376], ["Si", 0.6667, 0.3333, 0.376], ["Si", 0.8333, 0.6667, 0.376], ["Si", 0.8333, 0.1667, 0.376], ["C", 0.1667, 0.6667, 0.3623], ["C", 0.3333, 0.0, 0.3623], ["C", 0.1667, 0.1667, 0.3623], ["C", 0.3333, 0.5, 0.3623], ["C", 0.5, 0.8333, 0.3623], ["C", 0.5, 0.3333, 0.3623], ["C", 0.6667, 0.6667, 0.3623], ["C", 0.8333, 0.0, 0.3623], ["C", 0.6667, 0.1667, 0.3623], ["C", 0.8333, 0.5, 0.3623], ["C", 0.0, 0.8333, 0.3623], ["C", 0.0, 0.3333, 0.3623], ["H", 0.1667, 0.6667, 0.3391], ["H", 0.3333, 0.0, 0.3391], ["H", 0.1667, 0.1667, 0.3391], ["H", 0.3333, 0.5, 0.3391], ["H", 0.5, 0.8333, 0.3391], ["H", 0.5, 0.3333, 0.3391], ["H", 0.6667, 0.6667, 0.3391], ["H", 0.8333, 0.0, 0.3391], ["H", 0.6667, 0.1667, 0.3391], ["H", 0.8333, 0.5, 0.3391], ["H", 0.0, 0.8333, 0.3391], ["H", 0.0, 0.3333, 0.3391], ["Si", 0.0027, 0.5003, 0.9988], ["Si", 0.1672, 0.8344, 0.0003], ["Si", 0.0037, 0.0021, 0.0006], ["Si", 0.1683, 0.33, 0.999], ["Si", 0.3394, 0.6712, 0.9975], ["Si", 0.3366, 0.1686, 0.9986], ["Si", 0.5025, 0.5013, 0.0092], ["Si", 0.6691, 0.8379, 0.9997], ["Si", 0.4997, 0.0014, 0.9989], ["Si", 0.6734, 0.3377, 0.9996], ["Si", 0.8369, 0.6699, 0.998], ["Si", 0.8305, 0.165, 0.0001], ["C", 0.1706, 0.6665, 0.0127], ["C", 0.3351, 0.0029, 0.0134], ["C", 0.1715, 0.1683, 0.0138], ["C", 0.3337, 0.5009, 0.0131], ["C", 0.5021, 0.8359, 0.0133], ["C", 0.5035, 0.3339, 0.0138], ["C", 0.6701, 0.6699, 0.0134], ["C", 0.835, 0.0006, 0.014], ["C", 0.6655, 0.1682, 0.0137], ["C", 0.8375, 0.5044, 0.0131], ["C", 0.9991, 0.833, 0.0139], ["C", 0.0025, 0.3331, 0.013], ["Si", 0.1675, 0.6667, 0.0539], ["Si", 0.3335, 0.0005, 0.0542], ["Si", 0.1672, 0.1665, 0.0545], ["Si", 0.332, 0.5003, 0.0551], ["Si", 0.5001, 0.8344, 0.0541], ["Si", 0.5004, 0.332, 0.0554], ["Si", 0.6685, 0.6683, 0.0553], ["Si", 0.8335, 0.0004, 0.0546], ["Si", 0.6664, 0.1668, 0.0544], ["Si", 0.8349, 0.5012, 0.0541], ["Si", 0.9997, 0.8328, 0.0545], ["Si", 0.0002, 0.333, 0.0541], ["C", 0.1667, 0.5, 0.0682], ["C", 0.3333, 0.8333, 0.0682], ["C", 0.1667, 1.0, 0.0682], ["C", 0.3333, 0.3333, 0.0682], ["C", 0.5, 0.6667, 0.0682], ["C", 0.5, 0.1667, 0.0682], ["C", 0.6667, 0.5, 0.0682], ["C", 0.8333, 0.8333, 0.0682], ["C", 0.6667, 1.0, 0.0682], ["C", 0.8333, 0.3333, 0.0682], ["C", 0.0, 0.6667, 0.0682], ["C", 0.0, 0.1667, 0.0682], ["Si", 0.1667, 0.5, 0.1092], ["Si", 0.3333, 0.8333, 0.1092], ["Si", 0.1667, 1.0, 0.1092], ["Si", 0.3333, 0.3333, 0.1092], ["Si", 0.5, 0.6667, 0.1092], ["Si", 0.5, 0.1667, 0.1092], ["Si", 0.6667, 0.5, 0.1092], ["Si", 0.8333, 0.8333, 0.1092], ["Si", 0.6667, 1.0, 0.1092], ["Si", 0.8333, 0.3333, 0.1092], ["Si", 0.0, 0.6667, 0.1092], ["Si", 0.0, 0.1667, 0.1092], ["C", 0.1667, 0.6667, 0.1229], ["C", 0.3333, 0.0, 0.1229], ["C", 0.1667, 0.1667, 0.1229], ["C", 0.3333, 0.5, 0.1229], ["C", 0.5, 0.8333, 0.1229], ["C", 0.5, 0.3333, 0.1229], ["C", 0.6667, 0.6667, 0.1229], ["C", 0.8333, 0.0, 0.1229], ["C", 0.6667, 0.1667, 0.1229], ["C", 0.8333, 0.5, 0.1229], ["C", 0.0, 0.8333, 0.1229], ["C", 0.0, 0.3333, 0.1229], ["Si", 0.1667, 0.6667, 0.1639], ["Si", 0.3333, 0.0, 0.1639], ["Si", 0.1667, 0.1667, 0.1639], ["Si", 0.3333, 0.5, 0.1639], ["Si", 0.5, 0.8333, 0.1639], ["Si", 0.5, 0.3333, 0.1639], ["Si", 0.6667, 0.6667, 0.1639], ["Si", 0.8333, 0.0, 0.1639], ["Si", 0.6667, 0.1667, 0.1639], ["Si", 0.8333, 0.5, 0.1639], ["Si", 0.0, 0.8333, 0.1639], ["Si", 0.0, 0.3333, 0.1639], ["C", 1.0, 0.5, 0.1774], ["C", 0.1667, 0.8333, 0.1774], ["C", 0.0, 0.0, 0.1774], ["C", 0.1667, 0.3333, 0.1774], ["C", 0.3333, 0.6667, 0.1774], ["C", 0.3333, 0.1667, 0.1774], ["C", 0.5, 0.5, 0.1774], ["C", 0.6667, 0.8333, 0.1774], ["C", 0.5, 1.0, 0.1774], ["C", 0.6667, 0.3333, 0.1774], ["C", 0.8333, 0.6667, 0.1774], ["C", 0.8333, 0.1667, 0.1774], ["Si", 1.0, 0.5, 0.2185], ["Si", 0.1667, 0.8333, 0.2185], ["Si", 0.0, 0.0, 0.2185], ["Si", 0.1667, 0.3333, 0.2185], ["Si", 0.3333, 0.6667, 0.2185], ["Si", 0.3333, 0.1667, 0.2185], ["Si", 0.5, 0.5, 0.2185], ["Si", 0.6667, 0.8333, 0.2185], ["Si", 0.5, 1.0, 0.2185], ["Si", 0.6667, 0.3333, 0.2185], ["Si", 0.8333, 0.6667, 0.2185], ["Si", 0.8333, 0.1667, 0.2185], ["C", 0.1667, 0.6667, 0.2322], ["C", 0.3333, 0.0, 0.2322], ["C", 0.1667, 0.1667, 0.2322], ["C", 0.3333, 0.5, 0.2322], ["C", 0.5, 0.8333, 0.2322], ["C", 0.5, 0.3333, 0.2322], ["C", 0.6667, 0.6667, 0.2322], ["C", 0.8333, 0.0, 0.2322], ["C", 0.6667, 0.1667, 0.2322], ["C", 0.8333, 0.5, 0.2322], ["C", 0.0, 0.8333, 0.2322], ["C", 0.0, 0.3333, 0.2322], ["H", 0.1667, 0.6667, 0.2554], ["H", 0.3333, 0.0, 0.2554], ["H", 0.1667, 0.1667, 0.2554], ["H", 0.3333, 0.5, 0.2554], ["H", 0.5, 0.8333, 0.2554], ["H", 0.5, 0.3333, 0.2554], ["H", 0.6667, 0.6667, 0.2554], ["H", 0.8333, 0.0, 0.2554], ["H", 0.6667, 0.1667, 0.2554], ["H", 0.8333, 0.5, 0.2554], ["H", 0.0, 0.8333, 0.2554], ["H", 0.0, 0.3333, 0.2554], ["Y", 0.7621, 0.004, 0.6618], ["Y", 0.056, 0.638, 0.7259], ["O", 0.0482, 0.9187, 0.9081], ["O", 0.7774, 0.961, 0.735], ["O", 0.178, 0.3281, 0.9636], ["Y", 0.227, 0.0083, 0.7293], ["O", 0.1398, 0.6232, 0.6846], ["O", 0.2118, 0.8295, 0.847], ["Ba", 0.8221, 0.1275, 0.8704], ["Y", 0.4865, 0.645, 0.6643], ["O", 0.8249, 0.559, 0.7013], ["Y", 0.971, 0.1884, 0.7303], ["Y", 0.4129, 0.4075, 0.7201], ["O", 0.2926, 0.4311, 0.6809], ["O", 0.6554, 0.8284, 0.6303], ["O", 0.673, 0.3483, 0.9647], ["Y", 0.8519, 0.8759, 0.9321], ["O", 0.6264, 0.138, 0.6963], ["Y", 0.5461, 0.1818, 0.9305], ["Y", 0.0089, 0.8465, 0.6596], ["Y", 0.777, 0.7559, 0.7204], ["Y", 0.3065, 0.8149, 0.6632], ["O", 0.8256, 0.6727, 0.9625], ["O", 0.6291, 0.3969, 0.907], ["Y", 0.848, 0.5151, 0.9309], ["Ba", 0.3, 0.8306, 0.7921], ["O", 0.1902, 0.2035, 0.7283], ["O", 0.5445, 0.6356, 0.7136], ["O", 0.6591, 0.3285, 0.6308], ["O", 0.9712, 0.2176, 0.7798], ["Y", 0.1993, 0.8406, 0.9221], ["O", 0.1954, 0.1162, 0.847], ["O", 0.6729, 0.8325, 0.9646], ["O", 0.3601, 0.6712, 0.9628], ["Ba", 0.7217, 0.9789, 0.7951], ["O", 0.8537, 0.682, 0.6291], ["Y", 0.6627, 0.7172, 0.8574], ["Y", 0.6957, 0.3384, 0.7212], ["Ba", 0.0914, 0.0818, 0.7999], ["O", 0.5474, 0.4743, 0.8477], ["O", 0.8338, 0.6662, 0.8636], ["Y", 0.7301, 0.4303, 0.8612], ["O", 0.0115, 0.0084, 0.9658], ["O", 0.1643, 0.8314, 0.6301], ["O", 0.5939, 0.0814, 0.7657], ["Y", 0.7116, 0.5129, 0.6579], ["O", 0.9142, 0.376, 0.7351], ["O", 0.5542, 0.871, 0.8399], ["O", 0.992, 0.4885, 0.9636], ["O", 0.5277, 0.3459, 0.6875], ["Y", 0.0379, 0.8773, 0.8615], ["Y", 0.5228, 0.8492, 0.9312], ["O", 0.014, 0.8266, 0.7259], ["O", 0.8678, 0.3892, 0.8296], ["Y", 0.1967, 0.2086, 0.6629], ["O", 0.9813, 0.1893, 0.6825], ["O", 0.0268, 0.6542, 0.9041], ["O", 0.2864, 0.3362, 0.9039], ["O", 0.5191, 0.8534, 0.6803], ["O", 0.2473, 0.014, 0.6792], ["Y", 0.3842, 0.2657, 0.8701], ["Y", 0.1783, 0.1391, 0.9295], ["O", 0.5669, 0.3865, 0.7499], ["O", 0.649, 0.7634, 0.9045], ["O", 0.0892, 0.6121, 0.7732], ["Ba", 0.4723, 0.5032, 0.937], ["O", 0.4854, 0.994, 0.631], ["O", 0.3547, 0.1878, 0.9634], ["O", 0.3257, 0.66, 0.6326], ["Ba", 0.5106, 0.2379, 0.7956], ["Y", 0.4409, 0.9578, 0.8662], ["O", 0.9523, 0.1063, 0.9145], ["O", 0.9837, 0.4985, 0.6299], ["O", 0.7995, 0.8122, 0.677], ["O", 0.8644, 0.9152, 0.8377], ["O", 0.4953, 0.9988, 0.9634], ["Y", 0.0723, 0.4196, 0.6608], ["O", 0.5298, 0.5156, 0.6318], ["O", 0.3368, 0.1833, 0.63], ["O", 0.3435, 0.7766, 0.9003], ["Y", 0.5486, 0.9495, 0.7245], ["O", 0.1608, 0.3304, 0.6291], ["O", 0.8861, 0.3582, 0.9026], ["Y", 0.9395, 0.3979, 0.7853], ["O", 0.6016, 0.0436, 0.9041], ["O", 0.8165, 0.1584, 0.9655], ["Ba", 0.1327, 0.5688, 0.8695], ["O", 0.8336, 0.1739, 0.6307], ["O", 0.1621, 0.8352, 0.966], ["Y", 0.9839, 0.2975, 0.9376], ["O", 0.0103, 0.0122, 0.6324], ["O", 0.2722, 0.0372, 0.7759], ["O", 0.3422, 0.0815, 0.9054], ["O", 0.3092, 0.8504, 0.7284], ["Y", 0.4909, 0.1596, 0.6596], ["O", 0.5409, 0.1921, 0.8521]]}, "structure_after_r2scan": {"lattice_angstrom": [[9.228, 5.328, 0.0], [-9.228, 5.328, 0.0], [0.0, 0.0, 46.094]], "sites_fractional": [["Si", 0.9957, 0.4997, 0.5947], ["Si", 0.1657, 0.8319, 0.5935], ["Si", 0.0005, 0.003, 0.5951], ["Si", 0.1629, 0.3325, 0.5942], ["Si", 0.328, 0.6645, 0.5949], ["Si", 0.3307, 0.1682, 0.5949], ["Si", 0.5014, 0.5003, 0.5952], ["Si", 0.664, 0.8313, 0.5956], ["Si", 0.4967, 0.9967, 0.5949], ["Si", 0.6643, 0.3326, 0.5951], ["Si", 0.8323, 0.6669, 0.5942], ["Si", 0.8319, 0.1687, 0.5953], ["C", 0.1641, 0.6652, 0.5805], ["C", 0.3322, 0.001, 0.5812], ["C", 0.1652, 0.1672, 0.5809], ["C", 0.333, 0.4997, 0.5819], ["C", 0.4973, 0.8309, 0.5815], ["C", 0.4986, 0.3332, 0.5813], ["C", 0.6661, 0.667, 0.5812], ["C", 0.8317, 0.9998, 0.5821], ["C", 0.6637, 0.1657, 0.5817], ["C", 0.8295, 0.4992, 0.5811], ["C", 0.999, 0.8346, 0.5813], ["C", 0.9978, 0.3338, 0.5808], ["Si", 0.1664, 0.6661, 0.5399], ["Si", 0.3334, 0.0004, 0.5401], ["Si", 0.1662, 0.1665, 0.54], ["Si", 0.3334, 0.5001, 0.5404], ["Si", 0.4994, 0.8328, 0.5403], ["Si", 0.4998, 0.3334, 0.5402], ["Si", 0.6665, 0.6667, 0.5402], ["Si", 0.833, 0.9998, 0.5406], ["Si", 0.6661, 0.1666, 0.5404], ["Si", 0.8323, 0.4995, 0.5401], ["Si", 0.9996, 0.8337, 0.5401], ["Si", 0.9995, 0.3333, 0.5401], ["C", 0.1667, 0.5, 0.5264], ["C", 0.3333, 0.8333, 0.5264], ["C", 0.1667, 1.0, 0.5264], ["C", 0.3333, 0.3333, 0.5264], ["C", 0.5, 0.6667, 0.5264], ["C", 0.5, 0.1667, 0.5264], ["C", 0.6667, 0.5, 0.5264], ["C", 0.8333, 0.8333, 0.5264], ["C", 0.6667, 1.0, 0.5264], ["C", 0.8333, 0.3333, 0.5264], ["C", 0.0, 0.6667, 0.5264], ["C", 0.0, 0.1667, 0.5264], ["Si", 0.1667, 0.5, 0.4853], ["Si", 0.3333, 0.8333, 0.4853], ["Si", 0.1667, 1.0, 0.4853], ["Si", 0.3333, 0.3333, 0.4853], ["Si", 0.5, 0.6667, 0.4853], ["Si", 0.5, 0.1667, 0.4853], ["Si", 0.6667, 0.5, 0.4853], ["Si", 0.8333, 0.8333, 0.4853], ["Si", 0.6667, 1.0, 0.4853], ["Si", 0.8333, 0.3333, 0.4853], ["Si", 0.0, 0.6667, 0.4853], ["Si", 0.0, 0.1667, 0.4853], ["C", 0.1667, 0.6667, 0.4716], ["C", 0.3333, 0.0, 0.4716], ["C", 0.1667, 0.1667, 0.4716], ["C", 0.3333, 0.5, 0.4716], ["C", 0.5, 0.8333, 0.4716], ["C", 0.5, 0.3333, 0.4716], ["C", 0.6667, 0.6667, 0.4716], ["C", 0.8333, 0.0, 0.4716], ["C", 0.6667, 0.1667, 0.4716], ["C", 0.8333, 0.5, 0.4716], ["C", 0.0, 0.8333, 0.4716], ["C", 0.0, 0.3333, 0.4716], ["Si", 0.1667, 0.6667, 0.4306], ["Si", 0.3333, 0.0, 0.4306], ["Si", 0.1667, 0.1667, 0.4306], ["Si", 0.3333, 0.5, 0.4306], ["Si", 0.5, 0.8333, 0.4306], ["Si", 0.5, 0.3333, 0.4306], ["Si", 0.6667, 0.6667, 0.4306], ["Si", 0.8333, 0.0, 0.4306], ["Si", 0.6667, 0.1667, 0.4306], ["Si", 0.8333, 0.5, 0.4306], ["Si", 0.0, 0.8333, 0.4306], ["Si", 0.0, 0.3333, 0.4306], ["C", 1.0, 0.5, 0.4171], ["C", 0.1667, 0.8333, 0.4171], ["C", 0.0, 0.0, 0.4171], ["C", 0.1667, 0.3333, 0.4171], ["C", 0.3333, 0.6667, 0.4171], ["C", 0.3333, 0.1667, 0.4171], ["C", 0.5, 0.5, 0.4171], ["C", 0.6667, 0.8333, 0.4171], ["C", 0.5, 1.0, 0.4171], ["C", 0.6667, 0.3333, 0.4171], ["C", 0.8333, 0.6667, 0.4171], ["C", 0.8333, 0.1667, 0.4171], ["Si", 1.0, 0.5, 0.376], ["Si", 0.1667, 0.8333, 0.376], ["Si", 0.0, 0.0, 0.376], ["Si", 0.1667, 0.3333, 0.376], ["Si", 0.3333, 0.6667, 0.376], ["Si", 0.3333, 0.1667, 0.376], ["Si", 0.5, 0.5, 0.376], ["Si", 0.6667, 0.8333, 0.376], ["Si", 0.5, 1.0, 0.376], ["Si", 0.6667, 0.3333, 0.376], ["Si", 0.8333, 0.6667, 0.376], ["Si", 0.8333, 0.1667, 0.376], ["C", 0.1667, 0.6667, 0.3623], ["C", 0.3333, 0.0, 0.3623], ["C", 0.1667, 0.1667, 0.3623], ["C", 0.3333, 0.5, 0.3623], ["C", 0.5, 0.8333, 0.3623], ["C", 0.5, 0.3333, 0.3623], ["C", 0.6667, 0.6667, 0.3623], ["C", 0.8333, 0.0, 0.3623], ["C", 0.6667, 0.1667, 0.3623], ["C", 0.8333, 0.5, 0.3623], ["C", 0.0, 0.8333, 0.3623], ["C", 0.0, 0.3333, 0.3623], ["H", 0.1667, 0.6667, 0.3391], ["H", 0.3333, 0.0, 0.3391], ["H", 0.1667, 0.1667, 0.3391], ["H", 0.3333, 0.5, 0.3391], ["H", 0.5, 0.8333, 0.3391], ["H", 0.5, 0.3333, 0.3391], ["H", 0.6667, 0.6667, 0.3391], ["H", 0.8333, 0.0, 0.3391], ["H", 0.6667, 0.1667, 0.3391], ["H", 0.8333, 0.5, 0.3391], ["H", 0.0, 0.8333, 0.3391], ["H", 0.0, 0.3333, 0.3391], ["Si", 0.0005, 0.499, 0.9983], ["Si", 0.1654, 0.8332, 0.9998], ["Si", 0.0, 0.9991, 0.0007], ["Si", 0.1662, 0.3275, 0.9992], ["Si", 0.3362, 0.6683, 0.9976], ["Si", 0.3339, 0.166, 0.9987], ["Si", 0.5008, 0.5, 0.0096], ["Si", 0.6652, 0.8355, 0.9998], ["Si", 0.4976, 0.9985, 0.999], ["Si", 0.6701, 0.3346, 0.9993], ["Si", 0.8342, 0.6668, 0.9978], ["Si", 0.8286, 0.1635, 0.9998], ["C", 0.1681, 0.6653, 0.0122], ["C", 0.3333, 0.0007, 0.0132], ["C", 0.1687, 0.1655, 0.0137], ["C", 0.3319, 0.4988, 0.013], ["C", 0.4991, 0.8333, 0.0133], ["C", 0.5012, 0.3324, 0.0136], ["C", 0.6684, 0.6683, 0.0133], ["C", 0.8323, 0.9988, 0.0139], ["C", 0.6637, 0.1661, 0.0135], ["C", 0.835, 0.5015, 0.0126], ["C", 0.9974, 0.8308, 0.0136], ["C", 0.0007, 0.3321, 0.0127], ["Si", 0.1671, 0.6665, 0.0536], ["Si", 0.333, 0.0, 0.0541], ["Si", 0.1666, 0.1658, 0.0544], ["Si", 0.3318, 0.4998, 0.0552], ["Si", 0.4995, 0.834, 0.0541], ["Si", 0.5, 0.3318, 0.0554], ["Si", 0.6683, 0.6681, 0.0553], ["Si", 0.8328, 0.0001, 0.0544], ["Si", 0.6662, 0.1664, 0.0542], ["Si", 0.8346, 0.5007, 0.0539], ["Si", 0.9994, 0.8322, 0.0543], ["Si", 0.9998, 0.3327, 0.0539], ["C", 0.1667, 0.5, 0.0682], ["C", 0.3333, 0.8333, 0.0682], ["C", 0.1667, 1.0, 0.0682], ["C", 0.3333, 0.3333, 0.0682], ["C", 0.5, 0.6667, 0.0682], ["C", 0.5, 0.1667, 0.0682], ["C", 0.6667, 0.5, 0.0682], ["C", 0.8333, 0.8333, 0.0682], ["C", 0.6667, 1.0, 0.0682], ["C", 0.8333, 0.3333, 0.0682], ["C", 0.0, 0.6667, 0.0682], ["C", 0.0, 0.1667, 0.0682], ["Si", 0.1667, 0.5, 0.1092], ["Si", 0.3333, 0.8333, 0.1092], ["Si", 0.1667, 1.0, 0.1092], ["Si", 0.3333, 0.3333, 0.1092], ["Si", 0.5, 0.6667, 0.1092], ["Si", 0.5, 0.1667, 0.1092], ["Si", 0.6667, 0.5, 0.1092], ["Si", 0.8333, 0.8333, 0.1092], ["Si", 0.6667, 1.0, 0.1092], ["Si", 0.8333, 0.3333, 0.1092], ["Si", 0.0, 0.6667, 0.1092], ["Si", 0.0, 0.1667, 0.1092], ["C", 0.1667, 0.6667, 0.1229], ["C", 0.3333, 0.0, 0.1229], ["C", 0.1667, 0.1667, 0.1229], ["C", 0.3333, 0.5, 0.1229], ["C", 0.5, 0.8333, 0.1229], ["C", 0.5, 0.3333, 0.1229], ["C", 0.6667, 0.6667, 0.1229], ["C", 0.8333, 0.0, 0.1229], ["C", 0.6667, 0.1667, 0.1229], ["C", 0.8333, 0.5, 0.1229], ["C", 0.0, 0.8333, 0.1229], ["C", 0.0, 0.3333, 0.1229], ["Si", 0.1667, 0.6667, 0.1639], ["Si", 0.3333, 0.0, 0.1639], ["Si", 0.1667, 0.1667, 0.1639], ["Si", 0.3333, 0.5, 0.1639], ["Si", 0.5, 0.8333, 0.1639], ["Si", 0.5, 0.3333, 0.1639], ["Si", 0.6667, 0.6667, 0.1639], ["Si", 0.8333, 0.0, 0.1639], ["Si", 0.6667, 0.1667, 0.1639], ["Si", 0.8333, 0.5, 0.1639], ["Si", 0.0, 0.8333, 0.1639], ["Si", 0.0, 0.3333, 0.1639], ["C", 1.0, 0.5, 0.1774], ["C", 0.1667, 0.8333, 0.1774], ["C", 0.0, 0.0, 0.1774], ["C", 0.1667, 0.3333, 0.1774], ["C", 0.3333, 0.6667, 0.1774], ["C", 0.3333, 0.1667, 0.1774], ["C", 0.5, 0.5, 0.1774], ["C", 0.6667, 0.8333, 0.1774], ["C", 0.5, 1.0, 0.1774], ["C", 0.6667, 0.3333, 0.1774], ["C", 0.8333, 0.6667, 0.1774], ["C", 0.8333, 0.1667, 0.1774], ["Si", 1.0, 0.5, 0.2185], ["Si", 0.1667, 0.8333, 0.2185], ["Si", 0.0, 0.0, 0.2185], ["Si", 0.1667, 0.3333, 0.2185], ["Si", 0.3333, 0.6667, 0.2185], ["Si", 0.3333, 0.1667, 0.2185], ["Si", 0.5, 0.5, 0.2185], ["Si", 0.6667, 0.8333, 0.2185], ["Si", 0.5, 1.0, 0.2185], ["Si", 0.6667, 0.3333, 0.2185], ["Si", 0.8333, 0.6667, 0.2185], ["Si", 0.8333, 0.1667, 0.2185], ["C", 0.1667, 0.6667, 0.2322], ["C", 0.3333, 0.0, 0.2322], ["C", 0.1667, 0.1667, 0.2322], ["C", 0.3333, 0.5, 0.2322], ["C", 0.5, 0.8333, 0.2322], ["C", 0.5, 0.3333, 0.2322], ["C", 0.6667, 0.6667, 0.2322], ["C", 0.8333, 0.0, 0.2322], ["C", 0.6667, 0.1667, 0.2322], ["C", 0.8333, 0.5, 0.2322], ["C", 0.0, 0.8333, 0.2322], ["C", 0.0, 0.3333, 0.2322], ["H", 0.1667, 0.6667, 0.2554], ["H", 0.3333, 0.0, 0.2554], ["H", 0.1667, 0.1667, 0.2554], ["H", 0.3333, 0.5, 0.2554], ["H", 0.5, 0.8333, 0.2554], ["H", 0.5, 0.3333, 0.2554], ["H", 0.6667, 0.6667, 0.2554], ["H", 0.8333, 0.0, 0.2554], ["H", 0.6667, 0.1667, 0.2554], ["H", 0.8333, 0.5, 0.2554], ["H", 0.0, 0.8333, 0.2554], ["H", 0.0, 0.3333, 0.2554], ["Y", 0.7566, 0.0072, 0.6623], ["Y", 0.044, 0.6203, 0.727], ["O", 0.0309, 0.9083, 0.9086], ["O", 0.752, 0.9401, 0.739], ["O", 0.1768, 0.324, 0.9638], ["Y", 0.2198, 0.9954, 0.7302], ["O", 0.1426, 0.6251, 0.6861], ["O", 0.1852, 0.8185, 0.8479], ["Ba", 0.8132, 0.1154, 0.8721], ["Y", 0.4664, 0.6356, 0.6613], ["O", 0.8282, 0.5609, 0.701], ["Y", 0.9629, 0.1738, 0.7292], ["Y", 0.4117, 0.4011, 0.7177], ["O", 0.2837, 0.4278, 0.6811], ["O", 0.6564, 0.8242, 0.6313], ["O", 0.665, 0.3407, 0.9641], ["Y", 0.8384, 0.8683, 0.9332], ["O", 0.6367, 0.1345, 0.6936], ["Y", 0.5286, 0.1683, 0.9312], ["Y", 0.0058, 0.838, 0.6571], ["Y", 0.7867, 0.7551, 0.7208], ["Y", 0.3013, 0.8124, 0.6629], ["O", 0.8205, 0.6667, 0.962], ["O", 0.6202, 0.3819, 0.9062], ["Y", 0.8358, 0.5011, 0.9306], ["Ba", 0.266, 0.8088, 0.7941], ["O", 0.1835, 0.1881, 0.7222], ["O", 0.5781, 0.6088, 0.6994], ["O", 0.6547, 0.3319, 0.6315], ["O", 0.9701, 0.2047, 0.7782], ["Y", 0.1773, 0.8229, 0.9213], ["O", 0.1525, 0.0939, 0.8484], ["O", 0.6626, 0.8271, 0.9645], ["O", 0.3529, 0.6633, 0.9626], ["Ba", 0.7015, 0.9828, 0.7975], ["O", 0.8362, 0.6699, 0.6304], ["Y", 0.6345, 0.6984, 0.8564], ["Y", 0.6909, 0.3255, 0.7223], ["Ba", 0.0607, 0.0446, 0.7997], ["O", 0.5142, 0.4518, 0.8469], ["O", 0.8039, 0.6439, 0.8574], ["Y", 0.7003, 0.4084, 0.86], ["O", 0.0029, 0.0019, 0.9658], ["O", 0.1651, 0.8279, 0.6289], ["O", 0.6492, 0.1617, 0.76], ["Y", 0.6864, 0.5081, 0.6612], ["O", 0.9199, 0.3706, 0.7314], ["O", 0.5113, 0.8501, 0.8363], ["O", 0.9908, 0.4889, 0.9627], ["O", 0.5161, 0.3196, 0.6893], ["Y", 0.0064, 0.8522, 0.863], ["Y", 0.5076, 0.8373, 0.931], ["O", 0.0084, 0.8109, 0.7359], ["O", 0.8261, 0.348, 0.8275], ["Y", 0.1805, 0.1976, 0.6638], ["O", 0.9725, 0.194, 0.6822], ["O", 0.9966, 0.6495, 0.9003], ["O", 0.2741, 0.3238, 0.9047], ["O", 0.5104, 0.8429, 0.6827], ["O", 0.242, 0.9877, 0.6799], ["Y", 0.3507, 0.2422, 0.8692], ["Y", 0.1666, 0.1255, 0.9306], ["O", 0.5673, 0.4022, 0.7488], ["O", 0.6381, 0.756, 0.9035], ["O", 0.0659, 0.5818, 0.7744], ["Ba", 0.4615, 0.488, 0.9383], ["O", 0.4875, 0.9883, 0.6308], ["O", 0.3508, 0.1837, 0.9632], ["O", 0.3182, 0.6606, 0.6311], ["Ba", 0.5039, 0.2509, 0.7948], ["Y", 0.4176, 0.9453, 0.8663], ["O", 0.9427, 0.0989, 0.9153], ["O", 0.9883, 0.5003, 0.6295], ["O", 0.862, 0.8811, 0.6836], ["O", 0.8248, 0.8976, 0.8369], ["O", 0.4923, 0.9929, 0.9633], ["Y", 0.064, 0.4171, 0.6616], ["O", 0.5172, 0.5079, 0.6311], ["O", 0.3298, 0.1755, 0.6307], ["O", 0.3231, 0.7609, 0.9001], ["Y", 0.554, 0.9577, 0.7246], ["O", 0.1568, 0.3279, 0.6297], ["O", 0.8903, 0.3557, 0.9023], ["Y", 0.905, 0.3627, 0.7828], ["O", 0.5833, 0.0318, 0.9032], ["O", 0.8163, 0.1588, 0.9651], ["Ba", 0.1086, 0.5536, 0.8683], ["O", 0.8302, 0.1717, 0.6304], ["O", 0.161, 0.8373, 0.9653], ["Y", 0.9863, 0.2959, 0.9378], ["O", 0.0112, 0.0095, 0.6314], ["O", 0.2719, 0.0435, 0.7765], ["O", 0.3243, 0.0644, 0.905], ["O", 0.3241, 0.8576, 0.7348], ["Y", 0.4891, 0.1529, 0.6583], ["O", 0.5071, 0.1744, 0.8507]]}, "definitions": "The barrier for holes is the channel's valence edge less the insulator's, and that for electrons is the insulator's conduction edge less the channel's. By our own rule, the glass's valence edge passes over one filled level for every 20 anions, which in oxides usually puts it 0.2 to 0.7 eV under the highest, and with nitrogen can put it further. Its conduction edge passes over up to as many empty levels that are spread over fewer than ten atoms.", "run_times": ["r²SCAN and HSE06 on the channel's crystal (8 atoms): 8 s on 16 vCPUs (Intel Xeon).", "melt, quench and vibrations of the glass with PET-MAD, 6 runs (96 atoms): 862 to 2,388 s each on 4 vCPUs (AMD EPYC, Intel Xeon).", "r²SCAN relaxation of the glass in the DFT code, 6 runs (96 atoms): 106 to 555 s each on 16 vCPUs (AMD EPYC).", "levels of the glass in the DFT code, once with HSE06 and twice with dielectric-dependent PBE0, 6 runs (96 atoms): 224 to 591 s each on 16 vCPUs (AMD EPYC, Intel Xeon).", "melt and quench of the insulator on the channel with PET-MAD, 10 runs (264 atoms): 1,088 to 1,526 s each on 16 vCPUs (AMD EPYC).", "r²SCAN relaxation of the stack in the DFT code, 10 runs (360 atoms): 219 to 447 s each on 16 vCPUs (AMD EPYC)."]}